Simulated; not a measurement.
{"formula": "CaCoCuGe2", "space_group": "I-4m2", "property": "magnetic ground state among collinear orders", "method": {"name": "r²SCAN", "program": "dft", "known_error": "On metals of V to Ni other than oxides and halides in our tests, it told rightly whether a magnet has a net moment or is an antiferromagnet in 82 of 96, made strong magnets' net moments 14% too large on average, and gave moments to 13 of 22 that have no magnetic order. Its competing phases and elements may have used any of our builds. Put on one zero, their energies agreed within 0.13 meV per atom in nine of ten, but about one magnetic run in fifty ended in another state."}, "notes": ["The moments are spins alone, and a site's is that within a sphere whose radius is about 0.4 of its atom's shortest bond.", "r²SCAN puts the magnetic metals Cr, Fe and Co too low in energy beside many of their compounds, so one that has been made can seem unstable, most of all where that element is among its competing phases.", "Plain r²SCAN's moments in the antiferromagnetic metals that we tested were about right where the measured ones are large, but 1 to 2 μB too high where those are about 2 μB or less. Plain r²SCAN also gives moments, small or large, to many metals that have no magnetic order."], "caution": "Some of these results are doubtful; see the notes after them.", "structure": {"cell": {"a": 4.063, "c": 10.227}, "sites": [["Ca", "2a", 0, 0, 0], ["Co", "2c", 0, 0.5, 0.25], ["Cu", "2d", 0, 0.5, 0.75], ["Ge", "4e", 0, 0, 0.3741]], "relaxed_in": "r²SCAN", "starting_structure": "a calculated one from the Alexandria database"}, "values": {"magnetic_order": "antiferromagnetic", "kind_of_order_is_decided_in_this_method": true, "net_moment_μB_per_formula_unit": 0.0, "site_moments_μB": {"Co": [1.52, -1.52]}, "list_of_orders": [{"order": "the ground state's order (spins opposed in all of the Co–Co pairs at 4.06 Å and half at 5.86 Å)", "energy_meV_per_magnetic_atom": -23}, {"order": "parallel spins", "energy_meV_per_magnetic_atom": 0}, {"order": "spins opposed in none of the Co–Co pairs at 4.06 Å and all at 5.86 Å", "energy_meV_per_magnetic_atom": 28}, {"order": "spins opposed in half of the Co–Co pairs at 4.06 Å and half at 5.86 Å", "energy_meV_per_magnetic_atom": 58}]}, "ground_state": {"method": "r²SCAN", "program": "dft", "energy_above_hull_meV_per_atom": 24}, "notes_on_the_results": {"notes": ["By their coarse meshes of k-points, the list's energies can be several meV off.", "Spins are opposed in all of the Co–Co pairs at 4.06 Å and in none at 5.75 Å. The spins form alternating (110) layers, 2.9 Å apart.", "This is the lowest state found from five collinear starts. The list's distances and energies, per Co, are from rougher runs with fewer k-points, on the structure relaxed from parallel spins. With the two compared states relaxed and with the full k-points, this state lies 27 meV per Co below parallel spins. The list leaves out the state without moments, which lies at +257."]}}